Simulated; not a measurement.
{"material": "amorphous Al₇₁Lu₁₄Mg₁₀La₅ oxide", "family": "amorphous high-κ oxides", "design": {"base": "Al", "second": "Mg", "second_percent": 10, "third": "Lu", "third_percent": 14, "fourth": "La", "fourth_percent": 5, "nitrogen": 0}, "nominal_atomic_percent": {"Al": 28.98, "La": 2.04, "Lu": 5.71, "Mg": 4.08, "O": 59.18}, "method": "One cell of this glass, which learned potentials quenched from the melt and DFT then relaxed. One cell's values scatter about the glass's. Springs kept the hot anions from pairing. So fast a quench leaves more disorder than a real glass has, and the composition may really crystallise or unmix. VASP then calculated the cells in r²SCAN+rVV10 at one k-point, without spin. A cell counts as relaxed if no force is over 0.15 eV/Å. A learned potential proposes how the ions follow a strain or a field, and directions in which it slides are pinned. That can leave one cell's modulus a fifth too high. The moduli are Voigt's averages, an upper bound. Neighbours are counted within 1.32 times the cation's usual distance to its three nearest anions, and their means are over the cations. The mean bond length averages each kind of bond's median. The formation energy is from the elements' crystals and molecules, whose runs had their own cutoff and k-meshes, with no correction. The electrons' responses are plain r²SCAN's. The spectrum is of independent electrons on a finer mesh, with the empty bands raised by HSE06's shift. Tauc's line is fitted where α is 30,000 to 200,000 per cm, and no gap is given where it ends well below the cells' lowest transitions. The index is at 633 nm, from ε∞ in a finite field, with that spectrum's dispersion.", "check_against_measurements": {"summary": "Against measurements on dense films and bulk glasses of oxides and oxynitrides, this method's mean error, and its root-mean-square error in a change, were: density 1% low and 5% (45 cases); Young's modulus 18% low and 21% (29 cases); index 1% high and 3% (34 cases); dielectric constant κ 3% low and 37% (76 cases); Tauc gap 13% low and 23% (31 cases, and 1 with no value). Over amorphous materials of all sorts, they were 1% high and 2% for 50 bond lengths, and 1% high and 13% for 53 coordination numbers. No formation energy or thermal conductivity was compared.", "properties": {"density": {"bar": "met", "least_change_taken_as_resolved": "12%"}, "Young's modulus": {"bar": "missed, with an error in a change of 21% (23% among films), against a bar of 11% and 64% for predicting no change", "least_change_taken_as_resolved": "26%"}, "refractive index": {"bar": "missed, with an error in a change of 4.1% among films, against a bar of 3.5% and 19% for predicting no change", "least_change_taken_as_resolved": "7%"}, "dielectric constant κ": {"bar": "missed, with an error in a change of 37% (45% among films), against a bar of 15% and 90% for predicting no change", "least_change_taken_as_resolved": "57%"}, "Tauc gap": {"bar": "missed, with an error in a change of 23%, against a bar of 9% and 39% for predicting no change", "least_change_taken_as_resolved": "26%"}, "mean bond length": {"bar": "missed, with an error in a change of 2.7% among films, against a bar of 2% and 22% for predicting no change", "least_change_taken_as_resolved": "4%"}, "mean coordination number": {"bar": "missed, with an error in a change of 13% (15% among films), against a bar of 10% and 69% for predicting no change", "least_change_taken_as_resolved": "17%"}}}, "atoms_in_the_cell": {"Al": 30, "La": 2, "Lu": 6, "Mg": 4, "O": 61}, "density_g_per_cm3": 4.388, "youngs_modulus_gpa": 136.274, "mean_coordination": 4.952, "mean_bond_length_angstrom": 1.953, "formation_energy_ev_per_atom": -3.31, "static_dielectric_constant": 9.914, "refractive_index": 1.735, "tauc_gap_ev": 5.861, "bulk_modulus_gpa": 113.291, "shear_modulus_gpa": 52.432, "electronic_dielectric_constant": 2.96, "hse06_gap_between_levels_at_gamma_ev": 5.229, "failures": [], "structure_from_the_learned_potential": {"cubic_cell_side_angstrom": 10.669, "positions_angstrom": {"Al": [[1.518, 2.083, 0.202], [7.538, 9.912, 8.57], [8.706, 5.997, 1.481], [6.31, 6.509, 3.489], [7.083, 9.685, 0.562], [10.585, 6.116, 9.849], [4.57, 7.924, 1.233], [8.688, 7.914, 5.607], [1.985, 7.68, 10.276], [1.846, 1.638, 7.832], [4.605, 6.741, 9.191], [2.852, 9.673, 6.42], [2.408, 6.94, 7.471], [5.773, 0.159, 6.335], [4.12, 2.984, 0.42], [7.829, 7.263, 8.636], [9.038, 3.63, 10.558], [2.377, 3.286, 3.274], [6.137, 5.258, 0.949], [9.464, 5.612, 6.948], [5.722, 9.37, 3.416], [9.989, 8.735, 0.619], [1.148, 4.065, 6.063], [7.075, 2.134, 4.812], [4.048, 0.897, 4.238], [1.461, 4.607, 0.978], [6.447, 4.848, 5.94], [8.754, 0.994, 10.305], [5.084, 3.554, 3.511], [0.659, 8.37, 5.284]], "La": [[1.894, 9.98, 2.571], [6.153, 2.514, 8.736]], "Lu": [[9.912, 2.852, 2.942], [9.048, 10.23, 3.208], [0.379, 9.943, 8.235], [3.225, 6.193, 4.25], [5.848, 7.84, 6.384], [3.762, 10.285, 10.014]], "Mg": [[3.722, 4.383, 6.746], [9.871, 2.258, 7.842], [0.932, 1.137, 4.909], [0.605, 6.651, 2.593]], "O": [[3.394, 8.095, 9.191], [3.708, 8.085, 6.352], [7.872, 4.808, 0.437], [9.117, 0.14, 8.647], [9.845, 5.203, 2.514], [1.242, 6.675, 8.848], [2.144, 5.077, 2.652], [10.097, 6.872, 5.878], [5.549, 3.912, 7.072], [1.266, 6.365, 0.616], [8.428, 1.578, 3.934], [0.069, 0.788, 3.153], [8.531, 2.646, 9.195], [9.239, 6.193, 8.625], [9.502, 7.063, 0.327], [4.34, 1.661, 9.886], [0.828, 3.321, 4.495], [5.374, 6.08, 5.147], [7.711, 8.608, 9.804], [1.715, 9.941, 5.07], [8.029, 8.456, 7.239], [3.673, 4.016, 4.546], [0.765, 1.738, 9.281], [7.77, 5.739, 6.583], [4.058, 0.36, 5.956], [1.088, 2.947, 1.758], [4.231, 10.216, 3.168], [6.17, 9.659, 5.101], [0.653, 8.964, 10.14], [7.183, 6.665, 1.926], [4.986, 7.714, 2.996], [3.689, 5.805, 8.077], [2.525, 10.642, 8.041], [5.526, 3.902, 10.638], [5.352, 9.27, 0.442], [3.97, 2.97, 2.172], [10.583, 4.435, 10.432], [2.295, 0.576, 0.588], [5.54, 5.047, 2.65], [7.065, 9.723, 2.364], [7.056, 0.444, 10.065], [10.464, 8.605, 2.289], [8.993, 10.192, 0.741], [1.334, 8.457, 6.981], [5.905, 10.011, 7.863], [0.444, 1.112, 6.828], [10.27, 4.066, 6.938], [5.499, 1.849, 4.056], [4.966, 6.49, 0.257], [2.311, 3.084, 7.039], [6.83, 3.862, 4.552], [9.722, 9.212, 5.016], [7.387, 7.49, 4.534], [2.538, 1.573, 3.852], [2.911, 8.41, 1.005], [2.08, 5.625, 6.094], [6.904, 1.482, 6.44], [2.534, 3.589, 10.579], [6.131, 6.941, 8.388], [1.584, 7.535, 4.022], [9.194, 2.207, 0.91]]}}, "structure_relaxed_by_dft": {"cubic_cell_side_angstrom": 10.67, "positions_angstrom": {"Al": [[1.5, 2.091, 0.21], [7.534, 9.917, 8.575], [8.705, 6.02, 1.465], [6.334, 6.521, 3.472], [7.068, 9.702, 0.568], [10.598, 6.11, 9.842], [4.562, 7.93, 1.237], [8.699, 7.9, 5.62], [1.984, 7.678, 10.27], [1.823, 1.645, 7.845], [4.616, 6.733, 9.198], [2.852, 9.671, 6.428], [2.425, 6.933, 7.47], [5.767, 0.137, 6.353], [4.116, 2.992, 0.413], [7.845, 7.269, 8.687], [9.037, 3.643, 10.557], [2.381, 3.284, 3.269], [6.142, 5.272, 0.94], [9.475, 5.61, 6.94], [5.717, 9.372, 3.424], [9.985, 8.743, 0.612], [1.159, 4.068, 6.069], [7.059, 2.116, 4.825], [4.04, 0.891, 4.246], [1.453, 4.612, 0.983], [6.466, 4.845, 5.914], [8.751, 1.004, 10.312], [5.096, 3.55, 3.497], [0.665, 8.353, 5.292]], "La": [[1.874, 9.985, 2.581], [6.152, 2.544, 8.742]], "Lu": [[9.897, 2.866, 2.957], [9.039, 10.212, 3.235], [0.346, 9.93, 8.203], [3.244, 6.197, 4.244], [5.866, 7.825, 6.407], [3.738, 10.281, 10.007]], "Mg": [[3.739, 4.374, 6.741], [9.853, 2.266, 7.837], [0.927, 1.142, 4.914], [0.602, 6.656, 2.602]], "O": [[3.399, 8.086, 9.189], [3.719, 8.085, 6.362], [7.87, 4.819, 0.432], [9.102, 0.16, 8.645], [9.836, 5.208, 2.497], [1.26, 6.657, 8.843], [2.137, 5.078, 2.651], [10.122, 6.868, 5.873], [5.573, 3.915, 7.055], [1.262, 6.366, 0.611], [8.425, 1.571, 3.958], [0.063, 0.788, 3.152], [8.527, 2.663, 9.195], [9.247, 6.188, 8.618], [9.502, 7.068, 0.298], [4.341, 1.671, 9.879], [0.833, 3.326, 4.5], [5.398, 6.081, 5.133], [7.71, 8.626, 9.827], [1.708, 9.947, 5.083], [8.062, 8.451, 7.27], [3.687, 4.011, 4.537], [0.748, 1.755, 9.29], [7.793, 5.741, 6.534], [4.059, 0.35, 5.961], [1.083, 2.952, 1.766], [4.214, 10.2, 3.185], [6.17, 9.649, 5.109], [0.645, 8.956, 10.124], [7.18, 6.698, 1.895], [4.997, 7.715, 2.991], [3.721, 5.807, 8.059], [2.508, 10.648, 8.035], [5.518, 3.92, 10.631], [5.346, 9.273, 0.443], [3.973, 2.976, 2.165], [10.584, 4.435, 10.439], [2.274, 0.581, 0.592], [5.58, 5.041, 2.644], [7.049, 9.751, 2.363], [7.052, 0.455, 10.068], [10.442, 8.587, 2.29], [9.0, 10.208, 0.744], [1.35, 8.437, 6.981], [5.9, 9.967, 7.867], [0.426, 1.129, 6.828], [10.282, 4.064, 6.941], [5.491, 1.838, 4.05], [4.952, 6.492, 0.267], [2.321, 3.075, 7.033], [6.834, 3.84, 4.539], [9.735, 9.214, 5.055], [7.412, 7.508, 4.514], [2.534, 1.571, 3.849], [2.897, 8.409, 1.007], [2.094, 5.62, 6.097], [6.892, 1.467, 6.459], [2.526, 3.59, 10.586], [6.16, 6.917, 8.42], [1.591, 7.544, 4.017], [9.176, 2.223, 0.913]]}}, "run_times": ["melt and quench on the learned potential PET-MAD-S 1.6 (with VASP's single points, to correct its pressure), 6 runs (98 to 103 atoms): 2,829 to 4,994 s each on 4 vCPUs (Intel Xeon).", "r²SCAN+rVV10 relaxation in VASP, 6 runs (98 to 103 atoms): 415 to 2,533 s each on 16 vCPUs (AMD EPYC, Intel Xeon).", "r²SCAN response to a field in VASP, 4 runs (98 to 103 atoms): 1,729 to 5,427 s each on 16 vCPUs (AMD EPYC).", "r²SCAN+rVV10 force constants in VASP, 4 runs (98 to 103 atoms): 649 to 817 s each on 16 vCPUs (AMD EPYC, Intel Xeon).", "r²SCAN+rVV10 elastic constants in VASP, 6 runs (98 to 103 atoms): 1,026 to 1,837 s each on 16 vCPUs (AMD EPYC).", "HSE06 levels in VASP, 4 runs (98 to 103 atoms): 223 to 255 s each on 16 vCPUs (AMD EPYC).", "r²SCAN optical spectrum in VASP, 4 runs (98 to 103 atoms): 717 to 834 s each on 16 vCPUs (AMD EPYC, Intel Xeon)."]}